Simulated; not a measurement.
{"formula": "Ru9Al3B8", "space_group": "P-62m", "property": "plasma frequency and Fermi velocity", "method": {"name": "r²SCAN", "program": "The DFT code and BoltzTraP2 26.3.1", "known_error": "In our tests on 28 metals, its plasma frequencies missed the measured ones by 13% in the median and were mostly too high, most of all in the magnets Fe and FeSn, at 1.7 and 2.6 times the measured."}, "notes": ["BoltzTraP2 interpolated the bands from 120 irreducible k-points. The sums over the Fermi surface are at 300 K, without spin–orbit coupling. The plasma frequency is Drude's, unscreened. All electrons are taken to have one mean free path λ, which isn't calculated. Correlations that make electrons heavier are left out."], "caution": "Some of these results are doubtful; see the notes after them.", "values": {"plasma_frequency_eV": 3.21, "rms_fermi_velocity_1e5_m_per_s": 3.74, "resistivity_times_mean_free_path_1e-16_ohm_m2": 18.5, "lowest_plasma_frequency_eV": 1.46, "highest_plasma_frequency_eV": 5.17, "resistivity_times_mean_free_path_along_best_axis_1e-16_ohm_m2": 7.05, "resistivity_times_mean_free_path_along_worst_axis_1e-16_ohm_m2": 100}, "structure": {"cell": {"a": 9.117, "c": 2.919}, "sites": [["Ru", "3f", 0.1846, 0, 0], ["Ru", "6k", 0.1896, 0.7236, 0.5], ["Al", "3f", 0.4528, 0, 0], ["B", "2c", "1/3", "2/3", 0], ["B", "3f", 0.7174, 0, 0], ["B", "3g", 0.8278, 0, 0.5]], "relaxed_in": "r²SCAN", "starting_structure": "a calculated one from the Open Quantum Materials Database"}, "ground_state": {"method": "r²SCAN", "program": "dft", "energy_above_hull_meV_per_atom": 30, "magnetic_order": "none"}, "notes_on_the_results": {"notes": ["The plasma frequency is 1.46 eV in the ab plane and 5.17 along c, with a root mean square of 3.21. On their own k-mesh, these sums have 0.30 states per eV and atom at the Fermi level.", "The resistivity times λ is 100 × 10⁻¹⁶ Ω m² in the ab plane and 7.05 along c, with a harmonic mean of 18.5.", "Its free electrons move almost only along one direction. Such a metal often opens a gap by a Peierls distortion, which needs a larger cell or less symmetry than the relaxation allows."]}, "run_times": {"this_property": ["r²SCAN single point with band energies, 3 runs (20 atoms, 350 k-points): from 16 s (bands at 45 k-points) to 39 s (bands at 320 k-points) on 16 vCPUs (AMD EPYC), summing to 76 s.", "BoltzTraP2, band interpolation and Boltzmann transport, 2 runs (20 atoms, 9 bands): 3 s (45 irreducible k-points) and 4 s (120 irreducible k-points) on 4 vCPUs (AMD EPYC).", "Together these used 21 vCPU-minutes."]}}